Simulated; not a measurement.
{"formula": "ZnGeN2", "space_group": "I-42d", "property": "second-order optical susceptibility", "method": {"name": "r²SCAN perturbation theory to third order, for the electrons at low frequency with the ions held", "program": "The DFT code, with our own scripts for the figures over directions", "known_error": "In our tests on 17 crystals with gaps over 1.5 eV in r²SCAN, a main entry was typically 15% from the one measured with infrared light and at worst 3 times it, in NaNO₂, and small entries were far rougher."}, "notes": ["The response has local fields but no excitons, and keeps r²SCAN's own gap, which is about 2.0 eV on its k-mesh, though a mesh can miss the band edges.", "d is half of χ⁽²⁾, in Voigt's notation with x, y and z along a, b and c. Symmetry, and Kleinman's at low frequency, gives the entries that aren't listed, and all change sign in the inverted crystal.", "A powder's d is Kurtz and Perry's root mean square over orientations, which ignores phase matching. The largest d is a size, without its sign.", "Miller's ratio is the powder's d over the cube of the mean linear susceptibility.", "A direction in square brackets is a lattice vector's.", "The remaining notes are on the crystal's structure and ground state.", "The gap in r²SCAN is typically 20 to 30% too narrow, by our tests."], "structure": {"cell": {"a": 4.552, "c": 8.742}, "sites": [["Zn", "4a", 0, 0, 0], ["Ge", "4b", 0, 0, 0.5], ["N", "8d", 0.2823, 0.25, 0.125]], "relaxed_in": "r²SCAN", "starting_structure": "a calculated one from the Alexandria database"}, "values": {"powder_d_pm_per_V": 4.69, "largest_d_with_pump_and_harmonic_polarised_alike_pm_per_V": 6.41, "light_polarised_for_that_d": "along [221]", "d_pm_per_V": {"d14": 5.55}, "refractive_indices_for_light_polarised": {"across c": 2.367, "along c": 2.378}, "miller_ratio_pm_per_V": 0.048}, "measured": ["Measured on ZnGeN2 (Pna21): refractive index 2.34 (film, at 632.8 nm, in the basal plane, TM guided mode, assumed to be n_y).", "Measured on ZnGeN2 (Pna21): refractive index 2.46 (film, at 632.8 nm, along c, ellipsometry)."], "ground_state": {"method": "r²SCAN", "program": "dft", "energy_above_hull_meV_per_atom": 6, "magnetic_order": "none"}, "notes_on_the_results": {"notes": ["The remaining notes are on the crystal's structure and ground state.", "The crystal lies 6 meV per atom above another structure of this formula, a measured one (COD 1528213) in space group Pna2_1."]}, "run_times": {"this_property": ["r²SCAN DFPT Raman tensors and χ⁽²⁾ with their ground state (8 atoms, 5×5×5 k-mesh, 9×9×9 k-mesh for the density and further k-points of its own for the field's response): 59 s on 16 vCPUs (AMD EPYC)."]}}